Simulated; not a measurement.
{"formula": "KInGe2O6", "space_group": "C2/c", "property": "orbital make-up of the electronic states", "method": {"name": "r²SCAN, with Löwdin's projections of the states", "program": "our DFT code", "known_error": "In our tests on 61 crystals, our DFT code and VASP agreed within 0.05 eV on a centre and 1 point on a share nine times in ten, but another choice of orbitals often changes a share by 10 to 60% of itself, and typically moves a centre by 0.1 eV, or by 0.3 for an early metal's d and 0.7 for a metal's p."}, "notes": ["Our DFT code projects the states on free atoms' orbitals, made orthogonal by Löwdin's method, and our own script averages over energy, so counts and shares are approximate.", "A shell's centre is the mean energy of the middle 80% of its filled states, over all its element's atoms, and its marks are the means around their 10% and 90% points. Its count includes its share of the bonds, so a formally empty shell has one too.", "What a shell has below the lowest energy that is counted, as in the 2s bands of N, O and F, is left out, so its count can be short.", "Energies are from the valence-band top, and states are counted down to −12 eV, or −17 for K 3p, In 5s and Ge 4s. A shell may have gaps between its marks, so its centre is a mean and needn't be a level. Weight in a distant band can pull a mark far out, and the centre too.", "The shares of the highest filled and the lowest empty state are means over any states that are degenerate with them. Those within 0.3 eV can differ, since a flatter band nearby can outweigh that state.", "These states are calculated without spin–orbit coupling, which would split In 5p.", "The remaining notes are on the crystal's structure and ground state.", "The gap in r²SCAN is typically 20 to 30% too narrow, by our tests."], "caution": "Some of these results are doubtful; see the notes after them.", "values": {"filled_shells": {"K 3p": {"electrons_per_atom": 6.0, "centre_eV": -10.49, "lower_mark_eV": -10.5, "upper_mark_eV": -10.4}, "In 5s": {"electrons_per_atom": 0.5, "centre_eV": -4.97, "lower_mark_eV": -7.1, "upper_mark_eV": -2.6}, "In 5p": {"electrons_per_atom": 0.7, "centre_eV": -3.09, "lower_mark_eV": -5.4, "upper_mark_eV": -1.3}, "Ge 4s": {"electrons_per_atom": 0.5, "centre_eV": -7.01, "lower_mark_eV": -8.8, "upper_mark_eV": -4.4}, "Ge 4p": {"electrons_per_atom": 1.0, "centre_eV": -3.73, "lower_mark_eV": -5.9, "upper_mark_eV": -1.6}, "O 2p": {"electrons_per_atom": 5.0, "centre_eV": -1.95, "lower_mark_eV": -5.3, "upper_mark_eV": -0.3}}, "shares_within_0.3_eV_of_the_valence_band_top_percent": {"O 2p": 97, "Ge 4p": 1, "the rest": 2}, "shares_within_0.3_eV_of_the_conduction_band_bottom_percent": {"In 5s": 21, "Ge 4s": 18, "O 2p": 12, "Ge 4p": 1, "In 5p": 1, "the rest": 47}, "shares_of_the_highest_filled_state_percent": {"O 2p": 97, "Ge 4p": 1, "the rest": 2}, "shares_of_the_lowest_empty_state_percent": {"In 5s": 21, "Ge 4s": 18, "O 2p": 10, "the rest": 51}}, "structure": {"cell": {"a": 10.346, "b": 9.529, "c": 5.636, "beta": 105.03}, "sites": [["K", "4e", 0, 0.1886, 0.25], ["In", "4e", 0, 0.6029, 0.25], ["Ge", "8f", 0.2148, 0.0893, 0.7892], ["O", "8f", 0.1103, 0.4284, 0.1302], ["O", "8f", 0.1493, 0.016, 0.0225], ["O", "8f", 0.1515, 0.2551, 0.7145]], "relaxed_in": "r²SCAN", "starting_structure": "a calculated one from the Materials Project"}, "ground_state": {"method": "r²SCAN", "program": "our DFT code", "energy_above_hull_meV_per_atom": 0, "magnetic_order": "none"}, "notes_on_the_results": {"notes": ["The highest energy at which K 3p holds most of the states is −10.40 eV, and the next band begins 2.00 eV above that.", "The rest of the states lies in shells that aren't named, such as most elements' outer s, or in no orbital, as between the atoms. At the conduction-band bottom it is so large that the named shells are a poor description. Most metals' empty p shells aren't projected on, so their neighbours' counts and shares take in part of that weight."]}, "run_times": {"this_property": ["Our DFT code, r²SCAN single point with density of states (20 atoms, 80 k-points, 640-point k-mesh for the density of states): 33 s on 16 vCPUs (AMD EPYC)."]}}